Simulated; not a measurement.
{"formula": "ZrTiCo11", "space_group": "Imm2", "property": "Bader charges", "method": {"name": "r²SCAN, with Bader's analysis of the density", "program": "our DFT code", "known_error": "In our tests on over 100 crystals, our DFT code's and VASP's mean charges of an element differed by 0.01 e in the median, and by about 0.3 e at most, in perchlorates, where our DFT code's match a calculation with all the electrons."}, "notes": ["Sites are numbered by element in the order of the structure's list, and are given only where an element's atoms differ by 0.05 e or more.", "A Bader charge is not an oxidation state: in a salt it's usually smaller, and in an alloy it also counts how the atoms share the space.", "Our own script averages the atoms' charges, and gives any maximum of the density on a bond between two like atoms of a non-metal or metalloid to those atoms.", "Electrons between the atoms, as in an electride, count as an atom's unless the density has a maximum there.", "The remaining notes are on the crystal's structure and ground state.", "r²SCAN puts the magnetic metals Cr, Fe and Co too low in energy beside many of their compounds, so one that has been made can seem unstable, most of all where that element is among its competing phases.", "r²SCAN can give a metal moments that are too large, or that the real one lacks, and can choose the wrong order."], "structure": {"cell": {"a": 4.61, "b": 8.248, "c": 8.26}, "sites": [["Zr", "2a", 0, 0, 0], ["Ti", "2a", 0, 0, 0.3735], ["Co", "2a", 0, 0, 0.662], ["Co", "2b", 0, 0.5, 0.286], ["Co", "2b", 0, 0.5, 0.7226], ["Co", "4d", 0, 0.2819, 0.5095], ["Co", "4d", 0, 0.3566, 0.0092], ["Co", "8e", 0.2482, 0.2461, 0.7554]], "relaxed_in": "r²SCAN", "starting_structure": "a calculated one, made by putting other elements into a structure from the Materials Project or the Crystallography Open Database and relaxing it with the learned potential PET-OMat"}, "values": {"mean_charges_e": {"Zr": 1.66, "Ti": 1.35, "Co": -0.27}, "charges_of_unlike_sites_e": {"Co1": -0.24, "Co2": -0.23, "Co3": -0.47, "Co4": -0.32, "Co5": -0.13, "Co6": -0.29}, "mean_basin_volumes_Å3": {"Zr": 13.7, "Ti": 9.5, "Co": 12.2}}, "ground_state": {"method": "r²SCAN", "program": "our DFT code", "energy_above_hull_meV_per_atom": 26, "magnetic_order": "ferromagnetic"}, "run_times": {"this_property": ["Our DFT code, r²SCAN single point with Bader charges (13 atoms, 540 k-points, spin-polarised): 1.7 min on 16 vCPUs (AMD EPYC)."]}}